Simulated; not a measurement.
{"formula": "NaClO3", "space_group": "P2_13", "property": "the elastic constants, and the bulk, shear and Young's moduli, in HSE06", "method": {"name": "small strains in HSE06, starting from the crystal as relaxed in HSE06", "program": "dft", "run_in": "HSE06", "as_run": ["The DFT code strained the relaxed crystal in HSE06. Its stresses are corrected for a coarse k-mesh by runs of r²SCAN."], "in_general": "The crystal is relaxed in HSE06, with D3 dispersion if its ground state is in HSE06+D3 or has layers, chains or molecules, and strained slightly along each independent direction, in its magnetic order. Each cell's atoms are relaxed on a coarse k-mesh, and r²SCAN's change of stress on a fine one corrects for that, except in magnetic, correlated or nearly gapless insulators. The moduli are Hill's means at 0 K. The DFT code relaxes the crystal and each strained cell's atoms, and gives the stresses. Our own scripts combine them and fit the constants."}, "notes": ["The DFT code strained the relaxed crystal in HSE06. Its stresses are corrected for a coarse k-mesh by runs of r²SCAN."], "values": {"bulk_modulus_in_HSE06_in_GPa": 25, "shear_modulus_in_HSE06_in_GPa": 14, "Young's_modulus_in_HSE06_in_GPa": 35}, "structure": {"cell": {"a": 6.621}, "sites": [["Na", "4a", 0.0686, 0.0686, 0.0686], ["Cl", "4a", 0.4174, 0.4174, 0.4174], ["O", "12b", -0.0003, 0.195, 0.4075]], "relaxed_in": "HSE06", "starting_structure": "a measured one from the Crystallography Open Database"}, "notes_on_the_results": {"notes": ["Elastic constants in GPa (atoms relaxed under strains of about 1%): C₁₁ = 47.7, C₁₂ = 14.0, C₄₄ = 12.3.", "A polycrystal, by Hill's mean: bulk modulus 25.2 GPa, shear modulus 14.0 GPa, Young's modulus 35.4 GPa, Poisson's ratio 0.27.", "Held at the hybrid's lattice and not its own, and with its atoms relaxed, r²SCAN gives a bulk modulus of 24.2 GPa and a shear modulus of 14.0 GPa."]}, "run_times": {"this_calculation": ["r²SCAN relaxation in a fixed cell for the elastic constants (20 atoms, 54 k-points, 5 steps): 27 s on 4 vCPUs (AMD EPYC).", "r²SCAN relaxation in a fixed cell for the elastic constants, 2 runs (20 atoms, 54 k-points): 41 s (9 steps) and 50 s (10 steps) on 16 vCPUs (AMD EPYC).", "HSE06 relaxation in a fixed cell for the elastic constants, 2 runs (20 atoms, 3×3×3 k-mesh): 2.9 min (4 steps) and 3.3 min (5 steps) on 16 vCPUs (AMD EPYC).", "r²SCAN single point for the elastic constants, 4 runs (20 atoms): from 7 s (3×3×3 k-mesh) to 12 s (54 k-points) on 4 vCPUs (AMD EPYC), summing to 38 s.", "Together these used 2.1 vCPU-hours."]}}